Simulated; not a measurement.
{"formula": "Ru2FeSi", "space_group": "P4/mmm", "property": "magnetic moments under pressure", "method": {"name": "r²SCAN, from cells of slightly less and more volume with the shape and atoms relaxed, at 0 K", "program": "dft", "known_error": "In our tests of r²SCAN on three strongly magnetic metals, the net moment's fall with pressure was within 12% of the measured one in two of them, but three times too small in YFe₂, and in 29 crystals whose d ln m/d ln V was 1 or more, another meta-GGA found no magnetic order in half, and typically differed by a factor of two in the rest."}, "notes": ["The remaining notes are on the crystal's structure and ground state.", "r²SCAN puts the magnetic metals Cr, Fe and Co too low in energy beside many of their compounds, so one that has been made can seem unstable, most of all where that element is among its competing phases.", "r²SCAN can give a metal moments that are too large, or that the real one lacks, and can choose the wrong order."], "values": {"log_moment_slope_with_log_volume": 0.59, "hydrostatic_bulk_modulus_GPa": 265}, "structure": {"cell": {"a": 4.139, "c": 2.943}, "sites": [["Ru", "2e", 0, 0.5, 0.5], ["Fe", "1a", 0, 0, 0], ["Si", "1c", 0.5, 0.5, 0]], "relaxed_in": "r²SCAN", "starting_structure": "a calculated one from the Open Quantum Materials Database"}, "ground_state": {"method": "r²SCAN", "program": "dft", "energy_above_hull_meV_per_atom": 36, "magnetic_order": "antiferromagnetic"}, "notes_on_the_results": {"notes": ["With 2% less and more volume (steps of 0.02 in ln V), and the shape and atoms relaxed, in the same magnetic order, the pressure changes by +5.54 and −5.05 GPa, which is a bulk modulus of 265 GPa. Each 1% of volume changes a by 0.33% and c by 0.34%.", "The integral of the spin density's size, which is 0.88 μB per atom, changes by −1.22% when squeezed and by +1.16% when stretched, so d ln m/d ln V is 0.59.", "The remaining notes are on the crystal's structure and ground state.", "The crystal lies 36 meV per atom above another structure of this formula, one from the Materials Project in space group Fm-3m."]}, "run_times": {"this_property": ["r²SCAN relaxation in a fixed cell, 5 runs (8 atoms, 882 k-points, spin-polarised, 1 step): 9 to 14 s each on 16 vCPUs (Intel Xeon), summing to 57 s."]}}